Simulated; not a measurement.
{"formula": "HfMnGa", "space_group": "Amm2", "property": "altermagnetism and spin splitting", "method": {"name": "r²SCAN", "program": "dft", "known_error": "Its classing of a given order agreed with a second analysis for all 137 antiferromagnets in our tests, so it is as sure as the calculated order and structure."}, "notes": ["The values leave out spin–orbit coupling.", "The remaining notes are on the crystal's structure and ground state.", "r²SCAN can give a metal moments that are too large, or that the real one lacks, and can choose the wrong order.", "r²SCAN's large moments on Mn made several metals' volumes over 5% too large in our tests."], "structure": {"cell": {"a": 8.374, "b": 5.242, "c": 8.88}, "sites": [["Hf", "4c", 0.1775, 0, 0], ["Hf", "4c", 0.2978, 0, 0.3392], ["Mn", "2a", 0, 0, 0.5043], ["Mn", "2b", 0.5, 0, 0.8413], ["Mn", "4d", 0, 0.2375, 0.2588], ["Ga", "4c", 0.2438, 0, 0.6773], ["Ga", "4e", 0.5, 0.2438, 0.0832]], "relaxed_in": "r²SCAN", "starting_structure": "a calculated one from the Alexandria database"}, "values": {"is_altermagnet": false, "largest_spin_moment_within_a_sphere_μB": 3.33}, "ground_state": {"method": "r²SCAN", "program": "dft", "energy_above_hull_meV_per_atom": 17, "magnetic_order": "antiferromagnetic"}, "notes_on_the_results": {"notes": ["In the calculated order, spins are parallel out to 2.51 Å, and opposed in all of the Mn1–Mn3 pairs at 2.65 Å and in none of the Mn3–Mn3 pairs at 2.75 Å. An element's sites are numbered as they come in the structure. The real crystal's pattern can be another.", "It isn't an altermagnet, since a translation takes one spin's atoms to the other's, which makes the two spins' bands the same at every k-point. None of the orders that were searched is one."]}}